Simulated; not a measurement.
{"formula": "TlCaCuCl4", "space_group": "P2_1/m", "property": "relaxed structure and formation energy", "method": {"name": "r²SCAN+rVV10", "program": "our DFT code"}, "notes": ["A learned potential took the relaxation's first steps, and DFT finished it. No distortion of lower symmetry was looked for, except any that an order of spins or orbitals brings, so the crystal may be unstable against one.", "The values with spin–orbit coupling rest on a further run, with no atom moved. All the others leave it out. In our tests on six compounds, our DFT code and VASP differed by 0.01 eV per atom on average in the coupling's effect on the formation energy.", "The hull is built from a list of measured and predicted phases of these elements, in the same method. Most of those were relaxed by a learned potential and then loosely by DFT, which in a few left the potential's cell as it was.", "In our tests the cohesive energies of 22 transition metals missed by 0.4 eV per atom on average, and a compound carries its elements' errors in proportion.", "Without spin–orbit coupling, which lowers free atoms of Tl, Pb, Bi and Po, the cohesive energy is too high.", "A label such as Cl1 counts that element's sites, in the structure's order.", "The formation energy is relative to hcp Tl, fcc Ca, fcc Cu and Cl₂ molecules.", "Our list of phases has no other structure of this formula, so none was compared.", "r²SCAN binds monovalent Cu in halides too weakly against divalent Cu and the metal, by 0.3 to 0.5 eV for each Cu atom in our tests against measurement. So it makes the real CuCl, CuBr and CuI unstable, and halides with less Cu too stable.", "r²SCAN+rVV10 puts Cu's and Ag's filled d levels too high, so such a compound's gap is typically 1 to 2 eV too narrow, and can close.", "With spin–orbit coupling a gap in r²SCAN+rVV10 is usually too narrow, so it needn't be nearer the real one than the gap without."], "values": {"formation_energy_eV_per_atom": -1.711, "energy_above_hull_meV_per_atom": 35, "cohesive_energy_eV_per_atom": 3.7, "band_gap_eV": 2.61, "gap_is_direct": false, "least_direct_gap_eV": 2.81, "density_g_per_cm3": 4.34, "volume_Å3_per_atom": 24.56, "magnetic_order": "none", "formation_energy_with_spin_orbit_eV_per_atom": -1.685, "band_gap_with_spin_orbit_eV": 2.32, "least_direct_gap_with_spin_orbit_eV": 2.48, "dimensions_of_bonding": 3, "is_polar": false, "nearest_neighbours_Å": {"Cu–Cl": 2.23, "Ca–Cl": 2.7, "Tl–Cl": 3.02}, "neighbours": {"Tl": "8 Cl at 3.02 to 3.55 Å and 1 Cu at 3.35 Å [1 more Cl at 3.85 Å]", "Ca": "8 Cl (6 at 2.70 to 2.82 and 2 at 3.64 Å) and 2 Cu at 3.32 and 3.42 Å [1 more Cl at 4.00 Å]", "Cu": "4 Cl (1 at 2.23, 2 at 2.31 and 1 at 2.35 Å), 2 Ca at 3.32 and 3.42 Å and 1 Tl at 3.35 Å [CuCl₄ tetrahedron, angles 100 to 120°]", "Cl1": "1 Cu at 2.23 Å, 1 Ca at 2.79 Å and 3 Tl (1 at 3.23 and 2 at 3.55 Å)", "Cl2": "1 Cu at 2.35 Å, 3 Ca (1 at 2.70 and 2 at 3.64 Å) and 1 Tl at 3.02 Å", "Cl3": "1 Cu at 2.31 Å, 2 Ca at 2.77 and 2.82 Å and 2 Tl at 3.31 and 3.43 Å"}, "lowest_mixture_of_other_formulas": [{"formula": "TlCaCl3", "space_group": "Cmcm", "share_of_atoms": 0.714, "formation_energy_eV_per_atom": -2.191, "structure_is_from": "the Materials Project"}, {"formula": "Cu3Cl4", "space_group": "I-42m", "share_of_atoms": 0.25, "formation_energy_eV_per_atom": -0.725, "structure_is_from": "OQMD"}, {"formula": "Cu", "share_of_atoms": 0.036}], "energy_above_that_mixture_meV_per_atom": 35}, "structure": {"cell": {"a": 6.321, "b": 6.761, "c": 8.638, "beta": 111.32}, "sites": [["Tl", "2e", 0.2625, 0.25, 0.4394], ["Ca", "2e", 0.273, 0.25, 0.9433], ["Cu", "2e", 0.709, 0.25, 0.7979], ["Cl", "2e", 0.9162, 0.25, 0.6366], ["Cl", "2e", 0.9498, 0.25, 0.0785], ["Cl", "4f", 0.468, 0.5107, 0.7867]], "relaxed_in": "r²SCAN+rVV10", "before_relaxation": {"source": "a calculated one from the Alexandria database", "space_group": "P2_1/m", "cell": {"a": 6.513, "b": 6.994, "c": 8.771, "beta": 109.91}, "sites": [["Tl", "2e", 0.2478, 0.25, 0.4382], ["Ca", "2e", 0.2807, 0.25, 0.9468], ["Cu", "2e", 0.718, 0.25, 0.8097], ["Cl", "2e", 0.9331, 0.25, 0.6524], ["Cl", "2e", 0.9626, 0.25, 0.0818], ["Cl", "4f", 0.4811, 0.5055, 0.7927]]}}, "notes_on_the_results": {"notes": ["Through its 8 Cl, Tl shares faces with 2 Ca, edges with 4 Tl, 2 Ca and 3 Cu, and corners with 2 Tl, 4 Ca and 2 Cu. Through its 8 Cl, Ca shares faces with 2 Tl, edges with 2 Tl, 4 Ca and 4 Cu, and corners with 4 Tl and 2 Ca. Through its 4 Cl, Cu shares edges with 3 Tl and 4 Ca, and corners with 2 Tl.", "No moments survive from a start with parallel spins.", "The band gap is indirect, from the zone-boundary point k = (0.5, 0, −0.5) to a point near k = (0.5, 0.38, 0). The least direct gap lies at a point near k = (0.49, 0.32, 0). Here k is in the reciprocal axes of the conventional cell."], "on_the_method": {"known_error": "On compounds with a large volume per atom in our tests, it missed measured formation enthalpies by 0.06 eV per atom and volumes by 1.7% on average. Its competing phases and elements may have used any of our builds. Put on one zero, their energies agreed within 0.13 meV per atom in nine of ten, but about one magnetic run in fifty ended in another state."}}, "run_times": {"relaxation_and_ground_state": ["The learned potential PET-MAD, first guess at the structure, which DFT may not use (14 atoms): 17 s on 4 vCPUs (Intel Xeon).", "Our DFT code, r²SCAN+rVV10 single point, 2 runs (14 atoms, 24 k-points): 14 s and 32 s (spin-polarised) on 4 vCPUs (Intel Xeon).", "Our DFT code, r²SCAN+rVV10 relaxation, 2 runs (14 atoms): 5 s (120 k-points, 2 steps) and 12 s (24 k-points, 8 steps) on 16 vCPUs.", "Our DFT code, r²SCAN+rVV10 single point with band energies, 3 runs (14 atoms, 30 k-points): from 4 s (bands at 30 k-points) to 14 s (bands at 88 k-points) on 16 vCPUs, summing to 24 s.", "Our DFT code, r²SCAN+rVV10+SOC single point with band energies, 2 runs (14 atoms, 24 k-points): 8 s (bands at 17 k-points) and 8 s (with a search for the band edges over many further k-points) on 16 vCPUs (AMD EPYC).", "Together these used 19 vCPU-minutes."]}}